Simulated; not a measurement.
{"formula": "Ir2Ta9S6", "space_group": "P-62m", "property": "relaxed structure and formation energy", "method": {"name": "r²SCAN", "program": "dft", "known_error": "On compounds other than oxides and halides in our tests, it missed measured formation enthalpies by 0.06 eV per atom and volumes by 1.6% on average. Its competing phases and elements may have used any of our builds. Put on one zero, their energies agreed within 0.13 meV per atom in nine of ten, but about one magnetic run in fifty ended in another state."}, "notes": ["A learned potential took the relaxation's first steps, and DFT finished it. No distortion of lower symmetry was looked for, except any that an order of spins or orbitals brings, so the crystal may be unstable against one.", "The values with spin–orbit coupling rest on a further run, with no atom moved. All the others leave it out.", "The hull is built from a list of measured and predicted phases of these elements, in the same method. Most of those were relaxed by a learned potential and then loosely by DFT, which in a few left the potential's cell as it was.", "In our tests the cohesive energies of 22 transition metals missed by 0.4 eV per atom on average, and a compound carries its elements' errors in proportion.", "The states at the Fermi level are averaged over about 0.1 eV.", "A label such as Ta1 counts that element's sites, in the structure's order.", "The formation energy is relative to fcc Ir, bcc Ta and orthorhombic S₈.", "Our list of phases has no other structure of this formula, so none was compared."], "structure": {"cell": {"a": 10.454, "c": 3.374}, "sites": [["Ir", "2c", "1/3", "2/3", 0], ["Ta", "3f", 0.4607, 0, 0], ["Ta", "6k", 0.1964, 0.7435, 0.5], ["S", "3f", 0.707, 0, 0], ["S", "3g", 0.2814, 0, 0.5]], "relaxed_in": "r²SCAN", "before_relaxation": {"source": "a guess, made by putting other elements into another crystal's structure, and relaxing or resizing it with learned potentials", "space_group": "P-62m", "cell": {"a": 10.352, "c": 3.42}, "sites": [["Ir", "2c", "1/3", "2/3", 0], ["Ta", "3f", 0.4604, 0, 0], ["Ta", "6k", 0.1927, 0.741, 0.5], ["S", "3f", 0.7091, 0, 0], ["S", "3g", 0.2797, 0, 0.5]]}}, "values": {"formation_energy_eV_per_atom": -0.87, "energy_above_hull_meV_per_atom": 77, "cohesive_energy_eV_per_atom": 6.96, "band_gap_eV": 0.0, "states_at_fermi_level_per_eV_per_atom": 0.35, "unenhanced_sommerfeld_coefficient_mJ_per_K2_per_mol_of_atoms": 0.82, "density_g_per_cm3": 11.47, "volume_Å3_per_atom": 18.79, "magnetic_order": "none", "formation_energy_with_spin_orbit_eV_per_atom": -0.873, "band_gap_with_spin_orbit_eV": 0.0, "states_at_fermi_level_with_spin_orbit_per_eV_per_atom": 0.31, "dimensions_of_bonding": 3, "is_polar": false, "nearest_neighbours_Å": {"Ta–S": 2.37, "Ir–Ta": 2.59}, "neighbours": {"Ir": "9 Ta (6 at 2.59 and 3 at 3.05 Å)", "Ta1": "3 S (2 at 2.52 and 1 at 2.58 Å), 2 Ir at 3.05 Å and 10 Ta (4 at 3.12, 4 at 3.20 and 2 at 3.37 Å)", "Ta2": "3 S (1 at 2.37 and 2 at 2.53 Å), 2 Ir at 2.59 Å and 9 Ta at 3.12 to 3.56 Å", "S1": "5 Ta (4 at 2.53 and 1 at 2.58 Å)", "S2": "4 Ta (2 at 2.37 and 2 at 2.52 Å)"}, "shortest_distances_of_other_pairs_Å": {"Ir–Ir": 3.37}, "lowest_mixture_of_other_formulas": [{"formula": "Ta5S8", "space_group": "P6_3/mmc", "share_of_atoms": 0.574, "formation_energy_eV_per_atom": -1.24, "structure_is_by_analogy": true}, {"formula": "Ta3Ir", "space_group": "Pm-3n", "share_of_atoms": 0.382, "formation_energy_eV_per_atom": -0.542, "structure_is_by_analogy": true}, {"formula": "TaIr", "space_group": "Cmcm", "share_of_atoms": 0.044, "formation_energy_eV_per_atom": -0.652, "structure_is_by_analogy": true}], "energy_above_that_mixture_meV_per_atom": 77}, "notes_on_the_results": {"notes": ["Through its 3 S, Ta1 shares corners with 10 Ta (Ta–S–Ta 75 to 84°). Through its 3 S, Ta2 shares an edge with 1 Ta, and corners with 9 Ta (Ta–S–Ta 75 to 158°). That count leaves out Ir.", "The TaIr in the mixture lies 11 meV per atom below a measured form, which is in space group Pmma (COD 1523600).", "The relaxed crystal is itself among the listed phases, one built by analogy with a form of Co₂Ta₉S₆.", "No lower state came from starting with parallel or opposed spins."]}, "run_times": {"relaxation_and_ground_state": ["The learned potential PET-MAD, first guess at the structure, which DFT may not use (17 atoms): 11 s on 4 vCPUs (Intel Xeon).", "r²SCAN single point, 4 runs (17 atoms): from 18 s (176 k-points, light settings) to 36 s (375 k-points) on 4 vCPUs, summing to 1.9 min.", "r²SCAN single point, 7 runs (spin-polarised, light settings): from 6 s (17 atoms, 176 k-points) to 54 s (34 atoms, 88 k-points) on 16 vCPUs, summing to 3.0 min.", "r²SCAN relaxation, 2 runs (17 atoms, 6 steps): 24 s (176 k-points) and 36 s (375 k-points) on 16 vCPUs (Intel Xeon).", "r²SCAN single point with band energies (17 atoms, 192 k-points, bands at 104 k-points): 46 s on 16 vCPUs (Intel Xeon).", "r²SCAN single point with density of states (17 atoms, 81 k-points, 648-point k-mesh for the density of states): 9 s on 16 vCPUs (AMD EPYC).", "r²SCAN+SOC single point with density of states (17 atoms, 81 k-points, 648-point k-mesh for the density of states): 1.7 min on 16 vCPUs (Intel Xeon).", "Together these used 1.9 vCPU-hours."]}}